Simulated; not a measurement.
{"formula": "Ti2NbPt9", "space_group": "P4/mmm", "property": "magnetic ground state among collinear orders", "method": {"name": "r²SCAN", "program": "dft", "known_error": "On metals with no moment on V to Ni or in an f shell in our tests, it told rightly whether a magnet has a net moment or is an antiferromagnet in 4 of 7, gave moments to 7 of 18 that have no magnetic order, and made weak magnets' moments several times too large. Its competing phases and elements may have used any of our builds. Put on one zero, their energies agreed within 0.13 meV per atom in nine of ten, but about one magnetic run in fifty ended in another state."}, "notes": ["The moments are spins alone, and a site's is that within a sphere whose radius is about 0.4 of its atom's shortest bond.", "The values with spin–orbit coupling rest on a further run, with no atom moved and the spins started along c. All the others leave it out."], "caution": "Some of these results are doubtful; see the notes after them.", "values": {"magnetic_order": "antiferromagnetic", "kind_of_order_is_decided_in_this_method": false, "net_moment_μB_per_formula_unit": 0.0, "site_moments_μB": {"Ti": [0.17, -0.17], "Nb": [0.16, -0.16]}, "with_spin_orbit": {"sizes_of_spin_moments_μB": {"Ti": 0.18, "Nb": 0.18}}, "without_it_on_the_same_k_points": {"sizes_of_spin_moments_μB": {"Ti": 0.19, "Nb": 0.21}}, "list_of_orders": [{"order": "the ground state's order (spins opposed in all of the Ti–Ti pairs at 3.86 Å)", "energy_meV_per_magnetic_atom": -1.7}, {"order": "parallel spins (0.1 μB on Ti and 0.1 μB on Nb)", "energy_meV_per_magnetic_atom": -0.8}, {"order": "no moments", "energy_meV_per_magnetic_atom": 0}]}, "structure": {"cell": {"a": 3.937, "c": 11.833}, "sites": [["Ti", "2g", 0, 0, 0.3369], ["Nb", "1a", 0, 0, 0], ["Pt", "1c", 0.5, 0.5, 0], ["Pt", "2e", 0, 0.5, 0.5], ["Pt", "2h", 0.5, 0.5, 0.334], ["Pt", "4i", 0, 0.5, 0.1683]], "relaxed_in": "r²SCAN", "starting_structure": "a calculated one from the Alexandria database"}, "ground_state": {"method": "r²SCAN", "program": "dft", "energy_above_hull_meV_per_atom": 55}, "notes_on_the_results": {"notes": ["By their coarse meshes of k-points, the list's energies can be several meV off.", "The magnetic order is undecided, since the lowest states are too close to rank with confidence. One of them has a net moment of 0.4 μB per formula unit, and the values are for another. Spins are opposed in all of the Ti–Ti pairs at 3.86 Å and in all of the Nb–Nb pairs at 3.94 Å. Only some starts reach its moments, and DFT often gives such a metal moments that the real one lacks, so this one's may not be real.", "This is the lowest state found from eight collinear starts. The list's distances and energies, per Ti or Nb atom, are from rougher runs with fewer k-points, on the structure relaxed from parallel spins. With the full k-points, and relaxed only where that promised a gain, this state lies 0.5 meV per Ti or Nb atom below parallel spins. Relaxing this order promised next to no gain, so its structure is the one to which the parallel start relaxed."]}}